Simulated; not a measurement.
{"formula": "CaHfS3", "space_group": "Pnma", "property": "lattice thermal conductivity", "of": {"temperature_K": 600}, "method": {"name": "the phonons' Boltzmann equation with three-phonon, four-phonon and isotope scattering, and wave-like tunnelling between branches, on forces from r²SCAN", "program": "The DFT code, phono3py 4.13 and FourPhonon 1.3, with our own scripts for the force constants", "known_error": "In our test of r²SCAN near 300 K on 7 crystals with such strongly damped phonons, it was typically a factor of 1.4 from the measured value, and mostly too low."}, "notes": ["The crystal is taken as perfectly ordered, and any mixing of its elements on one kind of site, as in a solid solution, would usually lower the conductivity, and greatly if their masses differ widely.", "The conductivity is a mean over directions, for the perfect lattice as it is at 0 K, whether or not that survives to this temperature.", "The force constants were fitted to the forces in 70 randomly displaced supercells, with Born charges found by perturbation theory with r²SCAN.", "The strongest bonds set the cubic forces' share, which says little of a loosely held atom.", "The carriers' medians are weighted by the heat that each mode carries, and that of the free path needn't be the product of the other two. These medians follow whichever modes still carry the heat, so more scattering can raise them.", "Branches are counted from the lowest at each wavevector.", "The phonons' mesh has 315 wavevectors, and a listed mode's share of the heat is that of all its equivalent wavevectors together. The modes nearest Γ also stand for the longer waves that the mesh misses, so their shares, and those of the lowest frequencies, depend on the mesh. The four-phonon rates are sampled at random, so the lifetime and share of a mode that is scattered mostly that way can be far off.", "Tunnelling between branches is in the conductivity, and is left out of the shares of the heat and of the medians.", "The grains' walls are taken to scatter every phonon. The values by axis within one grain have the bulk crystal's tunnelling.", "An element's sites are numbered in the order in which the structure lists them.", "Wavevectors q are in the reciprocal axes of the conventional cell.", "The values leave out spin–orbit coupling.", "The remaining notes are on the crystal's structure and ground state.", "The gap in r²SCAN is typically 20 to 30% too narrow, by our tests."], "caution": "Some of these results are doubtful; see the notes after them.", "values": {"conductivity_W_per_m_K": 1.3, "conductivity_by_axis_W_per_m_K": {"a": 1.3, "b": 1.4, "c": 1.2}, "isotopically_pure_conductivity_W_per_m_K": 1.3, "conductivity_in_100_nm_grains_W_per_m_K": 1.1, "conductivity_by_axis_within_one_100_nm_grain_W_per_m_K": {"a": 1.1, "b": 1.1, "c": 1.0}, "frequency_below_which_heat_is_carried_in_100_nm_grains_cm-1": {"50%": 49, "90%": 148}, "percent_of_heat_by_the_lowest_three_branches_in_100_nm_grains": 57, "lattice_thermal_diffusivity_mm2_per_s": 0.7, "isochoric_heat_capacity_MJ_per_m3_K": 1.85, "heat_carriers": {"median_free_path_nm": 15, "median_speed_km_per_s": 2.4, "median_lifetime_ps": 4.9, "percent_of_heat_capacity_that_carries_half_the_heat": 0.52}, "frequency_below_which_heat_is_carried_cm-1": {"50%": 44, "90%": 133}, "percent_of_heat_by_frequency_cm-1": {"0 to 20": 7, "20 to 40": 39, "40 to 60": 26, "60 to 80": 9, "80 to 100": 5, "100 to 120": 2, "120 to 140": 3, "140 to 160": 2, "160 to 180": 2, "over 180": 5}, "percent_of_heat_by_branch": {"1": 25, "2": 20, "3": 18, "4": 11, "5": 4, "6": 3, "7 to 60": 20}, "modes_that_carry_the_most_heat": [{"branch": 3, "at": "q = (1/7, 0, 0)", "equivalent_wavevectors": 2, "frequency_cm-1": 40, "speed_km_per_s": 5.6, "lifetime_ps": 12, "percent_of_heat": 4.8}, {"branch": 3, "at": "q = (0, 1/5, 0)", "equivalent_wavevectors": 2, "frequency_cm-1": 39, "speed_km_per_s": 5.4, "lifetime_ps": 12, "percent_of_heat": 4.4}, {"branch": 3, "at": "q = (0, 0, 1/9)", "equivalent_wavevectors": 2, "frequency_cm-1": 27, "speed_km_per_s": 4.6, "lifetime_ps": 18, "percent_of_heat": 3.7}, {"branch": 4, "at": "q = (0, 1/5, 1/9)", "equivalent_wavevectors": 4, "frequency_cm-1": 44, "speed_km_per_s": 4.7, "lifetime_ps": 6.2, "percent_of_heat": 2.8}, {"branch": 1, "at": "q = (0, 0, 1/9)", "equivalent_wavevectors": 2, "frequency_cm-1": 14, "speed_km_per_s": 2.4, "lifetime_ps": 48, "percent_of_heat": 2.6}, {"branch": 1, "at": "q = (0, 1/5, 1/9)", "equivalent_wavevectors": 4, "frequency_cm-1": 27, "speed_km_per_s": 2.8, "lifetime_ps": 16, "percent_of_heat": 2.5}, {"branch": 4, "at": "q = (1/7, 0, 1/9)", "equivalent_wavevectors": 4, "frequency_cm-1": 49, "speed_km_per_s": 5.2, "lifetime_ps": 4.8, "percent_of_heat": 2.5}, {"branch": 1, "at": "q = (0, 1/5, 0)", "equivalent_wavevectors": 2, "frequency_cm-1": 17, "speed_km_per_s": 2.3, "lifetime_ps": 38, "percent_of_heat": 2.5}], "heat_capacity_weighted_anharmonic_linewidth_percent_of_frequency": 5.9, "cubic_forces_at_classical_thermal_displacements_percent_of_harmonic": 25, "four_phonon_percent_of_heat_carrying_phonons_scattering": 19, "tunnelling_percent_of_conductivity": 27}, "structure": {"cell": {"a": 6.999, "b": 9.562, "c": 6.533}, "sites": [["Ca", "4c", 0.0908, 0.25, 0.4681], ["Hf", "4a", 0, 0, 0], ["S", "4c", 0.4672, 0.25, 0.622], ["S", "8d", 0.1911, 0.5616, 0.6841]], "relaxed_in": "r²SCAN", "starting_structure": "a calculated one from the Materials Project"}, "ground_state": {"method": "r²SCAN", "program": "dft", "energy_above_hull_meV_per_atom": 30, "magnetic_order": "none"}, "notes_on_the_results": {"notes": ["The conductivity would be 18% higher without four-phonon scattering, and unchanged in the relaxation-time approximation.", "Our own correction for the longest sound waves, which phono3py's mesh samples poorly, gives 13% of the conductivity.", "Tunnelling isn't calculated again for the mean values without four-phonon scattering, with one isotope of each element and in grains, but is held at 0.35 W/(m K).", "By the fitted force constants, the lowest optical mode at Γ is 39 cm⁻¹, with 72% of its kinetic energy on Hf and 19% on S (17% on S2); and the lowest mode of the waves that double the cell, at q = (0, 1/2, 0), is 36 cm⁻¹, moving the atoms mostly along c, with 67% of its kinetic energy on Hf and 23% on S (18% on S2). Under 40 cm⁻¹ the fit can be off by tens of cm⁻¹, and can hide a weak instability.", "At 600 K its phonons are strongly damped. Heat then also shifts their frequencies, which is left out, and can change the value by a third or more.", "A separate calculation of its harmonic spectrum, by frozen waves, found no imaginary mode at its own wavevectors."]}, "run_times": {"this_property": ["Drawing of randomly displaced supercells: 2 s on 4 vCPUs (AMD EPYC).", "r²SCAN single point, 74 runs: from 13 s (60 atoms, 6 k-points) to 1.9 min (100 atoms, 12 k-points) on 16 vCPUs, summing to 37 min.", "r²SCAN DFPT permittivity and Born charges with their ground state (20 atoms, 36 k-points, further k-points of its own for the field's response): 1.8 min on 16 vCPUs (AMD EPYC).", "phono3py and FourPhonon, phonon Boltzmann transport with three-phonon scattering and randomly sampled four-phonon processes, after a fit of force constants to given forces (20 atoms, 315 three-phonon q-points): 5.0 min on 16 vCPUs (AMD EPYC).", "Together these used 12 vCPU-hours."]}}